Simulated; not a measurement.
{"formula": "Sc3CuO", "space_group": "P4/mbm", "property": "relaxed structure and formation energy", "method": {"name": "r²SCAN", "program": "dft", "known_error": "On compounds other than oxides and halides in our tests, it missed measured formation enthalpies by 0.06 eV per atom and volumes by 1.6% on average. Its competing phases and elements may have used any of our builds. Put on one zero, their energies agreed within 0.13 meV per atom in nine of ten, but about one magnetic run in fifty ended in another state."}, "notes": ["A learned potential took the relaxation's first steps, and DFT finished it. No distortion of lower symmetry was looked for, except any that an order of spins or orbitals brings, so the crystal may be unstable against one.", "The hull is built from a list of measured and predicted phases of these elements, in the same method. Most of those were relaxed by a learned potential and then loosely by DFT, which in a few left the potential's cell as it was.", "In our tests the cohesive energies of 22 transition metals missed by 0.4 eV per atom on average, and a compound carries its elements' errors in proportion.", "The states at the Fermi level are averaged over about 0.1 eV.", "A label such as Sc1 counts that element's sites, in the structure's order.", "The formation energy is relative to hcp Sc (ferromagnetic in r²SCAN, unlike the real metal; the moments lower that metal by about 40 meV per Sc atom), fcc Cu and O₂ molecules.", "r²SCAN binds monovalent Cu in oxides too weakly against divalent Cu and the metal, by about 0.1 eV for each Cu atom in our test against measurement. So it makes Cu₂O unstable against CuO and Cu, though the real one is stable."], "structure": {"cell": {"a": 6.039, "c": 4.4}, "sites": [["Sc", "2a", 0, 0, 0], ["Sc", "4h", 0.1982, 0.6982, 0.5], ["Cu", "2d", 0, 0.5, 0], ["O", "2b", 0, 0, 0.5]], "relaxed_in": "r²SCAN", "before_relaxation": {"source": "a calculated one from the Alexandria database", "space_group": "P4/mbm", "cell": {"a": 6.055, "c": 4.451}, "sites": [["Sc", "2a", 0, 0, 0], ["Sc", "4h", 0.1955, 0.6955, 0.5], ["Cu", "2d", 0, 0.5, 0], ["O", "2b", 0, 0, 0.5]]}}, "values": {"formation_energy_eV_per_atom": -1.4, "energy_above_hull_meV_per_atom": 77, "cohesive_energy_eV_per_atom": 5.16, "band_gap_eV": 0.0, "states_at_fermi_level_per_eV_per_atom": 0.65, "unenhanced_sommerfeld_coefficient_mJ_per_K2_per_mol_of_atoms": 1.54, "density_g_per_cm3": 4.44, "volume_Å3_per_atom": 16.04, "magnetic_order": "none", "dimensions_of_bonding": 3, "is_polar": false, "nearest_neighbours_Å": {"Sc–O": 2.18, "Sc–Cu": 2.78}, "neighbours": {"Sc1": "2 O at 2.20 Å (180° apart), 4 Cu at 3.02 Å and 8 Sc at 3.10 Å", "Sc2": "2 O at 2.18 Å (157° apart), 4 Cu (2 at 2.78 and 2 at 3.39 Å) and 9 Sc (4 at 3.08, 4 at 3.10 and 1 at 3.39 Å)", "Cu": "12 Sc (4 at 2.78, 4 at 3.02 and 4 at 3.39 Å)", "O": "6 Sc (4 at 2.18 and 2 at 2.20 Å) [OSc₆ octahedron]"}, "lowest_mixture_of_other_formulas": [{"formula": "Sc6Cu2O", "space_group": "P2_1/c", "share_of_atoms": 0.72, "formation_energy_eV_per_atom": -0.869, "structure_is_from": "Alexandria"}, {"formula": "Sc2O3", "space_group": "Ia-3", "share_of_atoms": 0.2, "formation_energy_eV_per_atom": -3.857, "structure_is_from": "the Materials Project"}, {"formula": "ScCu", "space_group": "Pm-3m", "share_of_atoms": 0.08, "formation_energy_eV_per_atom": -0.27, "structure_is_from": "the Materials Project"}], "energy_above_that_mixture_meV_per_atom": 18}, "notes_on_the_results": {"notes": ["The crystal lies 77 meV per atom above another structure of this formula, one from our own calculations in space group R-3c. That structure has a formation energy of −1.478 eV per atom and 15.9 Å³ per atom, and is listed with 10 atoms in its primitive cell. On its own mesh of k-points, that structure's gap is zero in r²SCAN.", "No lower state came from starting with parallel or opposed spins. The relaxation ended with a net 0.23 μB in its cell of 10 atoms, which counts as only a trace, so the final run had no spin."]}, "run_times": {"relaxation_and_ground_state": ["The learned potential PET-MAD, first guess at the structure, which DFT may not use (10 atoms): 10 s on 4 vCPUs (AMD EPYC).", "r²SCAN single point, 10 runs: from 9 s (10 atoms, 200 k-points, light settings) to 27 s (20 atoms, 100 k-points, spin-polarised, light settings) on 4 vCPUs (AMD EPYC), summing to 2.7 min.", "r²SCAN single point, 2 runs (20 atoms, 96 k-points, spin-polarised, light settings): 14 to 16 s each on 16 vCPUs (AMD EPYC).", "r²SCAN relaxation (10 atoms, 216 k-points, spin-polarised, 5 steps): 16 s on 16 vCPUs (AMD EPYC).", "r²SCAN single point with band energies (10 atoms, 300 k-points, bands at 153 k-points): 9 s on 16 vCPUs (AMD EPYC).", "Together these used 26 vCPU-minutes."]}}